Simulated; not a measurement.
{"formula": "KSeH", "space_group": "R3m", "property": "refractive index and optical absorption", "method": {"name": "r²SCAN+rVV10 by independent particles, moved to HSE06's gap, without excitons, local fields, phonons or spin–orbit coupling", "program": "dft", "known_error": "In our tests on 54 crystals with direct gaps over 1.2 eV, it missed the refractive index measured below the gap by 3% on average, while Abbe numbers were about a quarter too high, and absorption near the edge was often only half the measured."}, "notes": ["The onsets share the error of HSE06's gap. In our tests on 150 semiconductors to which it gave 1 to 4 eV, HSE06 missed the measured gap by 0.3 eV on average, and was up to about 1 eV too narrow in ionic ones.", "The remaining notes are on the crystal's structure and ground state.", "The gap in r²SCAN+rVV10 is typically 20 to 30% too narrow, by our tests."], "caution": "Some of these results are doubtful; see the notes after them.", "values": {"refractive_index_at_long_wavelengths": 1.78, "electronic_permittivity": 3.18, "refractive_index_at_589_nm": 1.84, "refractive_index_at_589_nm_by_polarisation": {"across c": 1.83, "along c": 1.84}, "birefringence_at_long_wavelengths": 0.021, "birefringence_at_589_nm": 0.01, "abbe_number": 20, "onset_of_direct_absorption_at_1_per_μm_eV": 3.81, "onset_above_band_gap_eV": 0.02, "onset_of_direct_absorption_at_10_per_μm_eV": 4.83, "direct_absorption_at_589_nm_per_μm": 0, "efficiency_of_an_ideal_solar_cell_0.5_μm_thick_by_direct_absorption_percent": 0.2}, "structure": {"cell": {"a": 5.098, "c": 9.946}, "sites": [["K", "3a", 0, 0, 0], ["H", "3a", 0, 0, 0.3542], ["Se", "3a", 0, 0, 0.5022]], "relaxed_in": "r²SCAN+rVV10", "starting_structure": "a calculated one, made by putting other elements into a structure from the Materials Project or the Crystallography Open Database and relaxing it with the learned potential PET-OMat"}, "ground_state": {"method": "r²SCAN+rVV10", "program": "dft", "energy_above_hull_meV_per_atom": 0, "magnetic_order": "none"}, "notes_on_the_results": {"notes": ["Every transition is moved up by 0.55 eV, which makes the least direct gap 3.79 eV, as in HSE06. That is also its band gap.", "The transition across r²SCAN+rVV10's least direct gap, at Γ, is allowed: its Kane energy 2|p|²/m is 4.60 eV, as a mean over polarisations (6.9 across c and 0.00 along c). That is summed over the 2 transitions within about 0.03 eV of the lowest.", "Some polarisation reaches 1 per μm at 3.80 eV, and at 4.73 eV all of them do, a spread of 0.94 eV. By axis, it is first reached at 3.80 eV across c and 4.73 eV along c.", "Up to 11 eV, the mean ε₂, smoothed by 0.1 eV, has peaks of 4.7 at 5.4 eV, 3.1 at 7.5 eV and 6.7 at 9.2 eV.", "Spin–orbit coupling, which is left out, narrows the least direct gap by 0.14 eV, and may move the onsets by as much."]}, "run_times": {"this_property": ["HSE06 single point with band energies (3 atoms, 80 k-points, bands at 1 k-point): 6 s on 16 vCPUs (AMD EPYC).", "r²SCAN+rVV10 single point with independent-particle optics (3 atoms, 256 k-points, 28 bands, k·p interpolation between the k-points): 11 s on 4 vCPUs (AMD EPYC).", "r²SCAN+rVV10 single point with independent-particle optics (3 atoms, 256 k-points, 1 k-point for the optics, 7 empty bands): 7 s on 4 vCPUs (AMD EPYC).", "Together these used 2.8 vCPU-minutes."]}}